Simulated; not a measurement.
{"formula": "Ca4MgAl3", "space_group": "Pbcm", "property": "electric field gradients and quadrupole couplings", "method": {"name": "r²SCAN", "program": "dft", "known_error": "In our tests on 74 crystals, 83 quadrupole couplings of various elements lay typically 10% from the measured ones, and within 25% four times in five, though small ones can be far off."}, "notes": ["The gradients are for atoms at rest. Vzz is the tensor's principal value of largest size. A coupling is the size of eQVzz/h, for the isotope's tabulated quadrupole moment Q (Stone, IAEA, INDC(NDS)-0833, 2021). A site's number counts its element's sites in the structure's order."], "caution": "Some of these results are doubtful; see the notes after them.", "values": {"sites": {"Ca1": {"Vzz_1e21_V_per_m2": -1.72, "asymmetry": 0.17, "isotope": "43Ca", "quadrupole_coupling_size_MHz": 1.7, "highest_NQR_line_MHz": 0.363}, "Ca2": {"Vzz_1e21_V_per_m2": -0.54, "asymmetry": 0.32, "isotope": "43Ca", "quadrupole_coupling_size_MHz": 0.531, "highest_NQR_line_MHz": 0.113}, "Ca3": {"Vzz_1e21_V_per_m2": -1.13, "asymmetry": 0.29, "isotope": "43Ca", "quadrupole_coupling_size_MHz": 1.11, "highest_NQR_line_MHz": 0.236}, "Ca4": {"Vzz_1e21_V_per_m2": -1.34, "asymmetry": 0.27, "isotope": "43Ca", "quadrupole_coupling_size_MHz": 1.33, "highest_NQR_line_MHz": 0.282}, "Mg": {"Vzz_1e21_V_per_m2": -2.08, "asymmetry": 0.43, "isotope": "25Mg", "quadrupole_coupling_size_MHz": 10.0, "highest_NQR_line_MHz": 2.9}, "Al1": {"Vzz_1e21_V_per_m2": 1.74, "asymmetry": 0.18, "Vzz_axis": "at 73° to its shortest bond (to Al)", "isotope": "27Al", "quadrupole_coupling_size_MHz": 6.15, "highest_NQR_line_MHz": 1.83}, "Al2": {"Vzz_1e21_V_per_m2": -0.82, "asymmetry": 0.28, "Vzz_axis": "at 78° to its shortest bond (to Mg)", "isotope": "27Al", "quadrupole_coupling_size_MHz": 2.89, "highest_NQR_line_MHz": 0.855}, "Al3": {"Vzz_1e21_V_per_m2": -0.78, "asymmetry": 0.25, "Vzz_axis": "at 72° to its shortest bond (to Al)", "isotope": "27Al", "quadrupole_coupling_size_MHz": 2.76, "highest_NQR_line_MHz": 0.818}}}, "structure": {"cell": {"a": 6.165, "b": 24.194, "c": 5.866}, "sites": [["Ca", "4d", 0.0823, 0.1428, 0.25], ["Ca", "4d", 0.2419, 0.8761, 0.25], ["Ca", "4d", 0.316, 0.29, 0.25], ["Ca", "4d", 0.4957, 0.5461, 0.25], ["Mg", "4a", 0, 0, 0], ["Al", "4c", 0.8324, 0.25, 0], ["Al", "4d", 0.256, 0.4246, 0.25], ["Al", "4d", 0.4103, 0.6777, 0.25]], "relaxed_in": "r²SCAN", "starting_structure": "a calculated one from the Materials Project"}, "ground_state": {"method": "r²SCAN", "program": "dft", "energy_above_hull_meV_per_atom": 2, "magnetic_order": "none"}, "notes_on_the_results": {"notes": ["By Löwdin's projections, Al1's p orbital along the axis of Vzz holds 0.72 electrons, and the two across it 0.87 each on average; Al2's p orbital along the axis of Vzz holds 1.10 electrons, and the two across it 1.03 each on average; Al3's p orbital along the axis of Vzz holds 1.00 electrons, and the two across it 0.85 each on average. These counts move charge from anions to cations, so they compare only between sites with like neighbours, and to about 0.03 electron. In our tests an imbalance of under 0.2 electron followed the gradient poorly.", "At Ca1, Ca2, Ca3, Ca4 and Mg, a coarser mesh of k-points may change the gradient by up to a quarter, or by 0.04 × 10²¹ V/m² where it is small."]}, "run_times": {"this_property": ["r²SCAN single point with electric field gradients, 2 runs (32 atoms): 18 s (64 k-points) and 19 s (140 k-points) on 16 vCPUs (AMD EPYC).", "r²SCAN single point (32 atoms, 96 k-points): 39 s on 16 vCPUs (AMD EPYC).", "Together these used 20 vCPU-minutes."]}}